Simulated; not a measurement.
{"formula": "Ac2FeSbO7", "space_group": "Imma", "property": "Mössbauer parameters", "of": {"nucleus": "121Sb"}, "method": {"name": "r²SCAN", "program": "dft", "known_error": "In our tests its isomer shifts missed 16 measured ones by 0.5 mm/s on average, and its quadrupole couplings missed 83 measured ones of various elements, three of them Sb's, by 10% in the median."}, "notes": ["The parameters are for atoms at rest. Velocities are for the γ ray of 37.13 keV. They are calculated without the U, on the structure and in the magnetic order that r²SCAN+U gave. The coupling is eQVzz, for the ground level's tabulated quadrupole moment Q of −543 mb (Stone, IAEA, INDC(NDS)-0833, 2021).", "The hyperfine field rests on the calculated magnetic order, leaves out its orbital and dipolar parts, and isn't given as a value. At Sb in Pd₂MnSb it was 15% too large (Phys. Rev. C 13, OSTI 7362589).", "The isomer shift is against InSb, from the density at the nucleus by a straight line that is fitted to the measured shifts of 16 sites. In our tests that line put InSb itself at +0.47 mm/s, and not at zero. How well it ranks similar crystals hasn't been tested.", "Spin–orbit coupling is left out, which can move the gradients at and beside Sb. In our tests it moved some heavy elements' by next to nothing, and Bi's in Bi₂Se₃ by over half.", "The gradients are those of the magnetic state, whose order, uneven filling of the orbitals or slight distortion can give a site a gradient or an asymmetry that the structure's symmetry forbids.", "The remaining notes are on the crystal's structure and ground state.", "In our tests on oxides, the gap in r²SCAN with a U missed measured ones by 0.5 eV on average, and was about as often too wide as too narrow.", "r²SCAN+U can choose the wrong magnetic order, or give one to a crystal that really has none."], "values": {"sites": {"Sb": {"isomer_shift_mm_per_s": 7.32, "quadrupole_coupling_mm_per_s": -5.62, "Vzz_1e21_V_per_m2": 12.8, "asymmetry": 0.18, "Vzz_axis": "towards a neighbouring O", "contact_hyperfine_field_T": null}}}, "structure": {"cell": {"a": 7.596, "b": 7.674, "c": 10.801}, "sites": [["Fe", "4c", 0.25, 0.25, 0.25], ["Ac", "4a", 0, 0, 0], ["Ac", "4d", 0.25, 0.25, 0.75], ["Sb", "4b", 0, 0, 0.5], ["O", "4e", 0, 0.25, 0.1755], ["O", "4e", 0, 0.25, 0.5689], ["O", "4e", 0, 0.25, 0.8745], ["O", "16j", 0.1921, 0.0449, 0.3771]], "relaxed_in": "r²SCAN+U (U = 2.5 eV on Fe)", "starting_structure": "a guess, made by putting other elements into another crystal's structure, and relaxing or resizing it with learned potentials"}, "ground_state": {"method": "r²SCAN+U", "program": "dft", "energy_above_hull_meV_per_atom": 97, "magnetic_order": "antiferromagnetic"}, "notes_on_the_results": {"notes": ["At Sb the calculation gives a contact hyperfine field of zero.", "By Löwdin's projections, Sb's valence shell holds 1.01 s and 1.75 p electrons, of which the p orbital along the axis of Vzz holds 0.58 electrons, and the two across it 0.59 each on average. These counts move charge from anions to cations, so they compare only between sites with like neighbours, and to about 0.03 electron. In our tests an imbalance of under 0.2 electron followed the gradient poorly. In a few test crystals an s electron was worth about −19 mm/s of shift, and a p electron +1."]}, "run_times": {"this_property": ["r²SCAN single point (22 atoms, 3×3×3 k-mesh, spin-polarised): 60 s on 4 vCPUs (Intel Xeon).", "r²SCAN single point, 2 runs (22 atoms, 5×5×5 k-mesh, spin-polarised): 24 to 62 s each on 16 vCPUs.", "r²SCAN single point with electric field gradients (22 atoms, 5×5×5 k-mesh, spin-polarised): 39 s on 16 vCPUs (Intel Xeon).", "Together these used 37 vCPU-minutes."]}}